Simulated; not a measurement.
{"formula": "HgSbAs", "space_group": "R3m", "property": "shifts of the vibrations at Γ with pressure", "method": {"name": "harmonic modes at Γ, from force constants by displacements in r²SCAN+rVV10, in cells with 2% less and more volume, with the shape and atoms relaxed", "program": "The DFT code, with our own scripts for the modes and their slopes", "known_error": "In our only test on a metal, Sb, the slope was nearly twice the measured one, while in 14 insulators without moments, half of 62 measured slopes, all under 10 cm⁻¹ per GPa, were met within 0.4."}, "notes": ["A Grüneisen parameter is −d ln ν/d ln V, and a slope is that times the frequency over the bulk modulus, both at zero pressure and 0 K.", "Under 50 cm⁻¹ neither a Grüneisen parameter nor a slope counts as a value, since a small error in the forces can change them much.", "In our tests, two codes' Grüneisen parameters differed by up to 0.15 for lines above 170 cm⁻¹, and mostly by up to 0.4 for those from 90 to 150, and none under 90 was compared. For a line near 90 cm⁻¹ that pressure softens fast, they were −5.9 and −4.4.", "In our tests on 20 non-magnetic metals in r²SCAN, 1.5 times the k-points along each axis changed the highest line's Grüneisen parameter by 3% or less in 18, and by 10 and 14% in the other two.", "The k-points can move a metal's low modes far: in our tests a denser mesh raised one by half in one metal, and made a large imaginary one real in another.", "Wavevectors q are in the reciprocal axes of the conventional cell.", "The values leave out spin–orbit coupling."], "caution": "Some of these results are doubtful; see the notes after them.", "values": {"highest_mode_slope_cm-1_per_GPa": -12.9, "highest_mode_gruneisen_parameter": -0.75, "least_gruneisen_parameter_of_modes_from_50_cm-1": -0.75, "modes": [{"frequency_cm-1": 32, "symmetry": "E", "allowed_in": "Raman and infrared", "gruneisen_parameter": null, "slope_cm-1_per_GPa": null, "kinetic_energy_and_motion": "Hg 50%, Sb 31%, As 20%"}, {"frequency_cm-1": 63, "symmetry": "A1", "allowed_in": "Raman and infrared", "gruneisen_parameter": 3.7, "slope_cm-1_per_GPa": 17.3, "kinetic_energy_and_motion": "Hg 50%, Sb 32%, As 19%"}, {"frequency_cm-1": 189, "symmetry": "E", "allowed_in": "Raman and infrared", "gruneisen_parameter": -0.42, "slope_cm-1_per_GPa": -5.8, "kinetic_energy_and_motion": "As 61%, Sb 39%; stretches Sb–As"}, {"frequency_cm-1": 232, "symmetry": "A1", "allowed_in": "Raman and infrared", "gruneisen_parameter": -0.75, "slope_cm-1_per_GPa": -12.9, "kinetic_energy_and_motion": "As 63%, Sb 37%; stretches Sb–As"}], "bulk_modulus_GPa": 14, "percent_change_of_axes_for_1_percent_of_volume": {"a": 0.0, "c": 1.0}}, "structure": {"cell": {"a": 3.864, "c": 19.985}, "sites": [["Hg", "3a", 0, 0, 0], ["Sb", "3a", 0, 0, 0.4699], ["As", "3a", 0, 0, 0.2113]], "relaxed_in": "r²SCAN+rVV10", "starting_structure": "a calculated one from the Alexandria database"}, "ground_state": {"method": "r²SCAN+rVV10", "program": "dft", "energy_above_hull_meV_per_atom": 75, "magnetic_order": "none"}, "notes_on_the_results": {"notes": ["If it's really a metal, free electrons largely hide the infrared lines.", "Its harmonic spectrum, by frozen waves, has a mode of 10i cm⁻¹ at q = (1/4, 0, 1), so the crystal may distort at 0 K, and all of this is for the undistorted structure.", "The remaining notes are on the crystal's structure and ground state.", "The crystal's strongest bonds, judged by their lengths, formed layers before its relaxation, and now form a three-dimensional network."]}, "run_times": {"this_property": ["r²SCAN+rVV10 relaxation in a fixed cell, 5 runs (3 atoms, 2,916 k-points): from 9 s (1 step) to 27 s (3 steps) on 16 vCPUs, summing to 97 s.", "r²SCAN+rVV10 finite-difference Γ-point phonons with their ground state, 3 runs (3 atoms, 2,916 k-points): 1.9 to 2.2 min each on 16 vCPUs, summing to 6.0 min.", "Together these used 2.0 vCPU-hours."]}}